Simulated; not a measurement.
{"property": "adsorption energy", "adsorbate": "Zn(acac)2", "adsorbate_name": "bis(acetylacetonato)zinc", "adsorbate_formula": "C10H14O4Zn", "surface": "α-cristobalite SiO₂(101) with 4.9 single silanols per nm²", "series": ["Adsorption of compounds of Zn on α-cristobalite SiO₂(101) with 4.9 single silanols per nm², changing the ligands", "Adsorption of the compounds M(acac)2 on α-cristobalite SiO₂(101) with 4.9 single silanols per nm², changing the central atom M", "Adsorption of Zn(acac)2 on the metals, nitrides and oxides that meet in selective deposition, changing the surface"], "definition": "The energy of the slab with one adsorbate, less those of the relaxed clean slab and the free adsorbate, so that a negative one means binding. It has no zero-point, thermal or spin–orbit term.", "method": "Plane-wave PAW DFT, with a dipole correction and Gaussian smearing of 0.01 eV, extrapolated to none. r²SCAN+rVV10 relaxed the slabs at a cutoff of 570 eV with the Γ point. rev-vdW-DF2, RPBE-D3, HSE06-D3 and ωB97M-V are self-consistent single points on those structures, at 510 eV (570 for ωB97M-V). D3 is the dftd3 library's, with zero damping for RPBE and Becke–Johnson damping for HSE06. The free adsorbate is in a box, at Γ, relaxed from a conformer that the learned potential OrbMol chose. The DFT code's cutoffs are the middle of a smooth edge, and its single points have its search for lower electronic states. The slab's runs have no spin, and that with the adsorbate was tested for a magnetic state.", "slab": "The slab was cut from the bulk crystal, with two sheets of tetrahedra. Its lowest layers are held at the bulk's places, and their cut bonds are capped with H. Its top was annealed with the learned potential PET-MAD-S 1.6, and r²SCAN+rVV10 then chose among several forms. Its cell has 64 O, 32 Si and 16 H, and one adsorbate on one side, which is 0.61 per nm².", "search": "The learned potential PET-MAD with D3 and another learned potential proposed poses from 240 starts and 64 further moves. DFT took a few steps in 10 trials, and went on to relax 4. The search was for the whole molecule, and didn't look for its reactions, whose products may lie much lower. Starts were put in contact, so a barrier may lie between the gas and a structure here.", "known_errors": "Against 14 measured energies of small molecules on hydroxylated silica, r²SCAN+rVV10 failed our check. It missed them by 0.51 eV on average (95% of their mean), mostly binding too strongly, and changes between like cases by 0.30 eV (326%). The other methods' errors in the energies were 83% in rev-vdW-DF2, 78% in RPBE-D3, 101% in HSE06-D3 and 93% in ωB97M-V. All but one of those cases set a powder against the best site of a small patch of glass, which has deep hollows and strained Si. They leave out additions across a Si–O bond, by a rule made after the first results. On quartz, the one crystal, r²SCAN+rVV10's error was 5%. None of those adsorbates had Zn. In 76 adsorptions of molecules on silicon and, less often, its oxide and nitride, mostly weak ones, the mean differences from our values corrected to CCSD(T) were 8% (0.05 eV) for r²SCAN+rVV10, 10% for rev-vdW-DF2, 12% for ωB97M-V, 15% for RPBE-D3 and 17% for HSE06-D3. In 70 random cases, two searches that were at least as thorough as this one differed by over 0.05 eV in five (by up to 1.2 eV, or about 50%), and in a sixth only one of them found a minimum with the molecule whole. So a lower structure is missed in a few per cent or more. In 25 cases, 1.3 to 2 times the area moved the energy by 0.02 eV on average (1%), and 0.19 at most. In 27 cases on nine crystalline faces, a slab half as thick again moved it by 0.01 eV on average (1%) and 0.08 at most, but on rutile TiO₂(110) the thickness moved it by up to 0.3 eV (12%).", "adsorption_energy_eV": {"r²SCAN+rVV10": -1.31, "rev-vdW-DF2": -1.21, "RPBE-D3": -1.2, "HSE06-D3": -1.4, "ωB97M-V": -1.31}, "agreement": "The 5 functionals agree on the sign. They span 0.20 eV, or 15% of r²SCAN+rVV10's value.", "log10_of_the_desorption_rate_per_s": {"about": "Only an estimate, which takes the binding energy for the barrier. Its prefactor of 1e16 per second is assumed, and could be off by two or three powers of ten. Each 0.1 eV of error in the energy is about another, and r²SCAN+rVV10 mostly binds too strongly, so the true rate is probably higher, and may lie outside the range. A reaction may come first.", "150 °C": {"r²SCAN+rVV10": 0, "range_over_the_functionals": [-1, 2]}, "300 °C": {"r²SCAN+rVV10": 4, "range_over_the_functionals": [4, 5]}}, "in_r²SCAN+rVV10": {"geometry": {"about": "A bond here is a distance within 0.4 Å of the sum of two covalent radii, or 0.3 Å with H.", "binding": "No atom of it is within bonding distance of the surface. It accepts 2 hydrogen bonds.", "hydrogen_bonds_ang": [{"surface O–H···O": 1.65}, {"surface O–H···O": 1.7}], "height_of_its_lowest_C_over_the_outermost_O_ang": 1.09, "its_most_changed_bonds_free_and_adsorbed_ang": {"C–O": [[1.273, 1.295], [1.273, 1.289], [1.273, 1.276], [1.273, 1.273]], "Zn–O": [[1.931, 1.948], [1.93, 1.913], [1.93, 1.945], [1.93, 1.922]], "C–C": [[1.403, 1.392], [1.403, 1.394], [1.502, 1.494], [1.502, 1.495]]}, "largest_move_in_the_slab_but_for_H_ang": {"O": 0.35}, "shortest_distance_to_its_periodic_images_ang": 4.55}, "parts_of_the_energy_eV": {"straining_the_slab": 0.22, "straining_the_adsorbate": 0.06, "between_its_periodic_images_without_the_slab": -0.01, "joining_the_two_in_those_shapes": -1.58}, "rVV10's_term_within_the_whole_eV": -0.5, "bader_charges_e": {"net_on_the_adsorbate's_atoms": 0.08, "at_its_closest_bonds_before_and_after": {"surface H (which had bonds to 1 O)": [0.62, 0.66], "adsorbate O (which had bonds to 1 C and 1 Zn)": [-1.23, -1.24]}}, "dipole_of_the_free_adsorbate_debye": 0.01, "shift_of_the_vacuum_level_on_adsorption_eV": -0.66, "other_relaxed_structures": [{"binding": "No atom of it is within bonding distance of the surface. It accepts 3 hydrogen bonds.", "energy_from_the_same_zero_eV": -1.29}], "structure": {"about": "In Å, from the slab's nearest atom, with z along the outward normal.", "cell_ang": [[12.857, 0.0, 0.0], [-2.052, 12.692, 0.0], [0.0, 0.0, 32.0]], "adsorbate": ["Zn -1.85 -0.96 2.15", "C -0.08 2.67 0.90", "C -0.81 1.69 1.76", "O -0.93 0.50 1.26", "C -1.32 2.07 3.00", "C -1.97 1.24 3.93", "C -2.41 1.82 5.24", "O -2.24 0.00 3.77", "H 0.00 3.65 1.37", "H 0.92 2.30 0.69", "H -0.59 2.78 -0.06", "H -1.16 3.10 3.29", "H -2.16 2.87 5.34", "H -1.93 1.26 6.05", "H -3.48 1.68 5.35", "C -0.63 -4.95 1.86", "C -1.49 -3.72 1.77", "O -0.94 -2.64 2.16", "C -2.81 -3.85 1.28", "C -3.69 -2.81 1.01", "C -5.04 -3.11 0.43", "O -3.44 -1.55 1.19", "H -1.19 -5.86 1.68", "H 0.15 -4.86 1.10", "H -0.14 -4.98 2.83", "H -3.15 -4.84 1.04", "H -5.80 -2.52 0.94", "H -5.28 -4.16 0.48", "H -5.06 -2.80 -0.62"], "nearest_atoms_of_the_slab": ["H 0.00 0.00 0.00", "H -3.36 -0.67 -0.27", "O 0.80 -3.60 -0.96", "O 0.53 -0.37 -0.74", "O -4.70 -1.50 -2.88", "O -5.01 -6.56 -0.64", "O -3.13 -0.21 -1.11", "O -0.65 1.36 -2.42", "O -7.17 -1.61 -2.00", "H -3.17 1.93 -0.69", "O -3.36 2.88 -0.68", "O -3.48 -4.83 -2.00", "H 0.64 -2.66 -0.82", "O 1.93 1.54 -2.01", "O -1.83 4.68 -1.99", "O -6.06 -4.98 -2.43", "Si -4.74 -5.84 -2.08", "Si -3.20 -1.06 -2.49", "O -8.57 -3.24 -0.56", "O -2.37 -2.45 -2.44", "Si -6.17 -0.84 -3.00", "Si 0.69 0.50 -2.09", "Si -3.07 3.65 -2.09", "H -7.61 -6.55 -0.63", "H -4.85 -7.51 -0.60", "Si 0.56 -4.23 -2.44", "O 0.68 4.88 -2.73", "Si -8.44 -2.60 -2.04"]}}, "orbital_levels_from_the_vacuum_eV": {"about": "A thin slab's edges differ from a thick crystal's, and may be those of either face. An empty level within 1.2 eV of the vacuum is left out.", "r²SCAN+rVV10": {"clean_slab_over_the_whole_zone": {"highest_filled": -8.31, "lowest_empty": -1.59}, "free_adsorbate": {"highest_filled": -5.71, "lowest_empty": -2.02}, "with_the_adsorbate_on_the_mesh": {"highest_filled": -5.99, "lowest_empty": -2.38, "shares_of_those_on_the_adsorbate": [0.97, 0.99]}}, "HSE06": {"clean_slab_over_the_whole_zone": {"highest_filled": -9.17, "lowest_empty": -1.4}, "free_adsorbate": {"highest_filled": -6.29, "lowest_empty": -1.69}, "with_the_adsorbate_on_the_mesh": {"highest_filled": -6.51, "lowest_empty": -2.03, "shares_of_those_on_the_adsorbate": [0.97, 0.98]}}}, "runs_below": "They are those on the slab with its adsorbate, and any that ran out of memory. The references' had like inputs, and are left out with their warnings. The first steps were stopped after six on purpose, which the DFT code can call a failure.", "run_times": ["relaxations with a learned potential, and not DFT (141 atoms): 62 s on one shared H100.", "search for poses with the learned potential PET-MAD-S 1.6.0 and D3 (141 atoms): 1,972 s on 16 vCPUs (Intel Xeon).", "r²SCAN+rVV10 first steps from several poses in the DFT code, 3 runs (141 atoms): 166 to 644 s each on 8 vCPUs (AMD EPYC).", "r²SCAN+rVV10 relaxation, 4 runs (141 atoms): 221 to 646 s each on 8 vCPUs (AMD EPYC).", "run in the DFT code that needed more memory, 2 runs: 113 to 139 s each on 8 vCPUs (AMD EPYC).", "r²SCAN+rVV10 single point, 2 runs (141 atoms): 137 to 242 s each on 16 vCPUs (AMD EPYC, Intel Xeon).", "rev-vdW-DF2 and RPBE single points (141 atoms): 88 s on 8 vCPUs (AMD EPYC).", "HSE06 single point (141 atoms): 13 s on one H200.", "ωB97M-V single point (141 atoms): 26 s on one H200."]}